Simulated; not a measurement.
{"formula": "BaEuI4", "space_group": "C2/c", "property": "electric field gradients and quadrupole couplings", "method": {"name": "r²SCAN+rVV10", "program": "dft", "known_error": "In our tests on 74 crystals, none a known magnet or with a U, 83 quadrupole couplings lay typically 10% from the measured ones, but small ones can be far off, and in four salts with nearly degenerate d orbitals Fe's Mössbauer splittings were mostly 1.6 to 3 times too large."}, "notes": ["The gradients are for atoms at rest. Vzz is the tensor's principal value of largest size. A coupling is the size of eQVzz/h, for the isotope's tabulated quadrupole moment Q (Stone, IAEA, INDC(NDS)-0833, 2021). A site's number counts its element's sites in the structure's order.", "Spin–orbit coupling is left out, which can move the gradients at and beside Eu and I. In our tests it moved some heavy elements' by next to nothing, and Bi's in Bi₂Se₃ by over half.", "We haven't compared a gradient at Eu with measurement, so the known error doesn't cover it.", "The gradients are those of the magnetic state, whose order, uneven filling of the orbitals or slight distortion can give a site a gradient or an asymmetry that the structure's symmetry forbids. Where it makes a site's atoms differ, the largest is given. An NQR line leaves out the hyperfine field of that order, which would split it.", "The remaining notes are on the crystal's structure and ground state.", "r²SCAN can make the volume of a compound of divalent Eu 5% too small.", "r²SCAN puts europium's filled 4f states too high, so the real gap may be much wider than r²SCAN's.", "With spin–orbit coupling a gap in r²SCAN+rVV10 is usually too narrow, so it needn't be nearer the real one than the gap without.", "r²SCAN+rVV10 can choose the wrong magnetic order, or give one to a crystal that really has none."], "caution": "Some of these results are doubtful; see the notes after them.", "values": {"sites": {"Ba": {"Vzz_1e21_V_per_m2": -2.9, "asymmetry": 0.93, "isotope": "137Ba", "quadrupole_coupling_size_MHz": 16.5, "highest_NQR_line_MHz": 9.39}, "Eu": {"Vzz_1e21_V_per_m2": -4.79, "asymmetry": 0.36, "isotope": "151Eu", "quadrupole_coupling_size_MHz": 104, "highest_NQR_line_MHz": 30.6}, "I1": {"Vzz_1e21_V_per_m2": -9.41, "asymmetry": 0.98, "isotope": "127I", "quadrupole_coupling_size_MHz": 157, "highest_NQR_line_MHz": 41.6}, "I2": {"Vzz_1e21_V_per_m2": -4.88, "asymmetry": 0.84, "Vzz_axis": "at 69° to its shortest bond (to Eu)", "isotope": "127I", "quadrupole_coupling_size_MHz": 81.3, "highest_NQR_line_MHz": 22.1}}}, "structure": {"cell": {"a": 10.282, "b": 16.563, "c": 8.068, "beta": 127.99}, "sites": [["Ba", "4e", 0, 0.1354, 0.25], ["Eu", "4e", 0, 0.5759, 0.25], ["I", "8f", 0.1428, 0.2847, 0.6359], ["I", "8f", 0.2336, 0.0343, 0.7529]], "relaxed_in": "r²SCAN+rVV10", "starting_structure": "a calculated one from the Alexandria database"}, "ground_state": {"method": "r²SCAN+rVV10", "program": "dft", "energy_above_hull_meV_per_atom": 37, "magnetic_order": "ferromagnetic", "kind_of_order_is_decided_in_this_method": false}, "notes_on_the_results": {"notes": ["By Löwdin's projections, I1's p orbital along the axis of Vzz holds 1.86 electrons, and the two across it 1.76 each on average; I2's p orbital along the axis of Vzz holds 1.80 electrons, and the two across it 1.78 each on average. These counts move charge from anions to cations, so they compare only between sites with like neighbours, and to about 0.03 electron. In our tests an imbalance of under 0.2 electron followed the gradient poorly.", "Where the asymmetry is near 1, Vzz's sign and axis say little.", "The remaining notes are on the crystal's structure and ground state.", "Another structure of this formula, one built by analogy in space group C2/c too but with its atoms arranged differently, lies 10 meV per atom below the crystal.", "The magnetic order is undecided, since the lowest states are too close to rank with confidence.", "The gap depends on the order: in r²SCAN+rVV10 and on the same k-points, another state, with opposed spins and no net moment, has a gap that is 0.06 eV wider."]}, "run_times": {"this_property": ["r²SCAN+rVV10 single point with electric field gradients (12 atoms, 96 k-points, spin-polarised): 68 s on 16 vCPUs (Intel Xeon).", "r²SCAN+rVV10 single point (12 atoms, 96 k-points, spin-polarised): 88 s on 16 vCPUs (Intel Xeon).", "Together these used 42 vCPU-minutes."]}}